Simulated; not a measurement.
{"formula": "MnAsSe", "space_group": "P2_1/c", "property": "magnetic ground state among collinear orders", "method": {"name": "r²SCAN", "program": "dft", "known_error": "On metals of V to Ni other than oxides and halides in our tests, it told rightly whether a magnet has a net moment or is an antiferromagnet in 82 of 96, made strong magnets' net moments 14% too large on average, and gave moments to 13 of 22 that have no magnetic order. Its competing phases and elements may have used any of our builds. Put on one zero, their energies agreed within 0.13 meV per atom in nine of ten, but about one magnetic run in fifty ended in another state."}, "notes": ["The moments are spins alone, and a site's is that within a sphere whose radius is about 0.4 of its atom's shortest bond.", "The polarisation is averaged over about 0.1 eV.", "r²SCAN can give a metal moments that are too large, or that the real one lacks, and can choose the wrong order.", "r²SCAN's large moments on Mn made several metals' volumes over 5% too large in our tests."], "caution": "Some of these results are doubtful; see the notes after them.", "structure": {"cell": {"a": 7.807, "b": 6.319, "c": 6.411, "beta": 127.32}, "sites": [["Mn", "4e", 0.2488, -0.0008, -0.0022], ["As", "4e", 0.3514, 0.6221, 0.1987], ["Se", "4e", 0.1613, 0.1102, 0.3234]], "relaxed_in": "r²SCAN", "starting_structure": "a calculated one from the Alexandria database"}, "values": {"magnetic_order": "ferromagnetic", "kind_of_order_is_decided_in_this_method": true, "net_moment_μB_per_formula_unit": 4.0, "magnetisation_T": 0.74, "site_moments_μB": {"Mn": 3.99, "As": -0.14}, "spin_polarisation_at_fermi_level_percent": 100, "whole_band_gap_of_the_insulating_spin_eV": 0.93, "list_of_orders": [{"order": "parallel spins", "energy_meV_per_magnetic_atom": 0}, {"order": "spins opposed in half of the Mn–Mn pairs at 3.90 Å and 1/4 at 4.50 Å", "energy_meV_per_magnetic_atom": 21}, {"order": "spins opposed in all of the Mn–Mn pairs at 3.90 Å and half at 4.50 Å", "energy_meV_per_magnetic_atom": 117}, {"order": "spins opposed in half of the Mn–Mn pairs at 3.90 Å and 3/4 at 4.50 Å", "energy_meV_per_magnetic_atom": 127}]}, "ground_state": {"method": "r²SCAN", "program": "dft", "energy_above_hull_meV_per_atom": 175}, "notes_on_the_results": {"notes": ["By their coarse meshes of k-points, the list's energies can be several meV off.", "The crystal's relaxation moved far from the starting structure.", "Another structure of this formula, one built by analogy with a form of NiAsSe, in space group P2_13, lies 9 meV per atom below the crystal.", "This is the lowest state found from 25 collinear starts. The list's distances and energies, per Mn, are from rougher runs with fewer k-points, on one structure close to the final one. With the two compared states relaxed and with the full k-points, the best other state lies 15.2 meV per Mn higher. The best other state turns over less often than the simplest orders do, as with two layers up and two down, or unevenly, as with one spin in four. Against parallel spins, the lowest of the simplest lies at +98 meV per Mn with the full k-points. The list leaves out further states, from +130 up.", "The best other state has relaxed into a structure that differs from the ground state's by a strain of up to 1.8% and shifts of up to 0.04 Å. A start with parallel spins that is relaxed from there reaches no clearly lower form.", "It is a half-metal, with its gap in the minority spin."]}}